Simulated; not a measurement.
{"step": "CH3OH* → CH3O* + H*", "covered_by": "Cl*, 8 in the cell, or 7.8 a nm²", "face": "Ir(111)", "about": "Part of a network of reactions for the thermal atomic layer deposition of Ir on itself. The slab was cut from the crystal at rev-vdW-DF2's lattice (a = 3.859 Å), and is 11.1 Å thick, with its lowest 67% of atoms held. In rev-vdW-DF2's tests of this slab with Cl, CO and an adatom, a finer k-mesh than the energies' moved an energy of adsorption by up to 0.02 eV (1.0%), a wider cell (where the site was the same) by 0.05 eV (2.3%), and more held layers by 0.06 eV (2.9%), where the percentages are of those energies' mean size.", "method": "Plane-wave PAW DFT in our DFT code. rev-vdW-DF2 made the structures and vibrations, from starts that learned potentials proposed, and r²SCAN+rVV10, optB88-vdW and RPBE are single points on those structures. optB88-vdW is close kin to rev-vdW-DF2, so their agreement shows little. RPBE has no dispersion, so it binds large fragments too weakly, to the slab and to each other. A star marks what is adsorbed. Energies are electronic, with no zero-point energy unless they say so. PET-MAD ran with D3 dispersion. The slab is Ir96, with its lowest 64 atoms held, in a cell of 1.03 nm² by 27.5 Å, with a dipole correction. Its k-mesh is 2×2 shifted for structures and 3×3 shifted for energies, which are extrapolated from a Gaussian smearing of 0.2 eV. Each energy had a search for lower electronic states. rev-vdW-DF2's also tested for a magnet, and the other methods have spin only where it found one. In a bond or a structure the slab's atoms are marked (s) and the layer's (l), and z is from the slab's highest atom under the layer alone. Atoms count as bonded within 1.22 times the sum of their covalent radii plus 0.1 Å, and hollows of different stacking aren't told apart. Wavenumbers are with the slab held still, so by the reduced mass the stretch of a bond to one of its atoms is too low, by up to about half where that atom is much the lighter. The layer is held still too, so the stretch of a heavy atom's bond to one of its light atoms can be several times too low. The layer's copies are spectators, and whatever the equation names is added to them. Every structure has that same count, which stay whole on the slab but are arranged anew, and its energy is taken against the layer alone, as its own search arranged it, which needn't be the lowest way. What is added can squeeze the spectators into the rest of a small cell, which can cost more than on a wide face at this coverage. Only a metal atom that is added, bare or in a complex, may bond to spectators, and not if one of its ligands is their like. Any other bond to one counts as another species, and so as another step. Whether such a layer would form, or last at a process's temperature, isn't tested here. Each reactant and product is at its lowest found, in a cell of its own with the whole layer.", "the_layer_alone_in_rev-vdW-DF2": {"copies_by_their_bonds": {"Cl to 1 Ir": 4, "Cl to 3 Ir": 4}}, "search": "The learned potential PET-MAD began 18 scans and 40 guesses with the bonds half made, tried tops in 64 further arrangements of the spectators, and refined the lowest. DFT tried 3 of its lowest paths, and a lower one may exist. Moves between sites, of the spectators too, are taken to be faster than the step.", "known_errors": ["Against 15 barriers of small molecules on Ru, Rh, Ir and NiAl, derived from measurements (three are those of functionals that match molecular beams, one of them RPBE), the mean absolute error was 0.41 eV (46% of the mean size) in rev-vdW-DF2, 0.50 (55%) in r²SCAN+rVV10, 0.35 (39%) in optB88-vdW and 0.16 (18%) in RPBE. On average rev-vdW-DF2 put the 7 from the gas 0.56 eV (77%) too low, the 5 splittings on the surface 0.29 eV (31%) too low and the 3 recombinations 0.28 eV (22%) too high. In rev-vdW-DF2, 29 differences between them of over 0.2 eV (0.87 on average) were 58% off, and 86% had the right sign. So rev-vdW-DF2 missed our pass mark (0.2 eV and 25%, with differences under 50% off and 85% right in sign). RPBE met it. Trends between faces are barely tested. No measured case had a halogen, a precursor or a large ligand, or was on Mo or a silicide.", "That check is of clean faces. Among spectators only two values were checked, water's binding among O on Ru and CO's barrier to burning among O on Rh (with 0.44 of a layer, against the measured 0.5), and the mean absolute error was 0.18 eV (20% of the mean size) in rev-vdW-DF2, 0.33 (37%) in r²SCAN+rVV10, 0.18 (21%) in optB88-vdW and 0.27 (30%) in RPBE. These are too few for a pass.", "A lower arrangement may exist. A fragment that is no step's reactant has seldom had such a start.", "Of 161 random states and tops on covered faces, a search twice as long from another seed found one lower by over 0.1 eV for 29 (18%), by 1.12 eV at most, and only a higher one for 25. It found one for 1 of the 2 that had none.", "In 14 random cases with no spin in the narrower cells, VASP's r²SCAN+rVV10 gave the saddles' heights over their two ends within 0.008 eV of this program's on average (1.0% of their mean size), and 0.04 eV at worst."], "outcome": "The top is a saddle that was converged on DFT's forces, with a negative curvature along its mode. DFT relaxations from its two sides gave the structures before and after it. Those could stop at 0.05 eV/Å, so either may be a shelf and no true minimum.", "top_above_the_reactants_eV": {"covered": {"rev-vdW-DF2": 1.4, "r²SCAN+rVV10": 1.55, "optB88-vdW": 1.44, "RPBE": 1.5, "range": "0.15 eV, 10% of their mean size (0.15 eV without RPBE)"}, "clean": {"rev-vdW-DF2": 0.7, "r²SCAN+rVV10": 0.77, "optB88-vdW": 0.73, "RPBE": 0.81}}, "top_above_the_free_molecule_eV": {"covered": {"rev-vdW-DF2": 0.8, "r²SCAN+rVV10": 0.73, "optB88-vdW": 0.75, "RPBE": 1.89, "range": "1.16 eV, 111% of their mean size (0.07 eV without RPBE)", "signs": "agree"}, "clean": {"rev-vdW-DF2": 0.0, "r²SCAN+rVV10": -0.13, "optB88-vdW": 0.01, "RPBE": 0.77}}, "top_above_the_products_eV": {"covered": {"rev-vdW-DF2": 0.39, "r²SCAN+rVV10": 0.38, "optB88-vdW": 0.49, "RPBE": 0.41, "range": "0.11 eV, 26% of their mean size (0.11 eV without RPBE)"}, "clean": {"rev-vdW-DF2": 0.55, "r²SCAN+rVV10": 0.67, "optB88-vdW": 0.56, "RPBE": 0.44}}, "reaction_energy_eV": {"covered": {"rev-vdW-DF2": 1.01, "r²SCAN+rVV10": 1.17, "optB88-vdW": 0.95, "RPBE": 1.09, "range": "0.22 eV, 21% of their mean size (0.22 eV without RPBE)", "signs": "agree"}, "clean": {"rev-vdW-DF2": 0.16, "r²SCAN+rVV10": 0.09, "optB88-vdW": 0.17, "RPBE": 0.36}}, "rise_of_the_top_from_the_clean_face_eV": {"rev-vdW-DF2": 0.8, "r²SCAN+rVV10": 0.86, "optB88-vdW": 0.74, "RPBE": 1.12, "range": "0.38 eV, 43% of their mean size (0.12 eV without RPBE)", "signs": "agree"}, "rates": {"about": "By transition-state theory, at kT/h over the highest in free energy of the top and the two sides, with no tunnelling, diffusion or count of equivalent paths. Where two fragments meet, a constant is per site, and is to be multiplied by both coverages. The adsorbate's atoms vibrate harmonically on a rigid slab, with imaginary modes and those under 50 cm⁻¹ raised to that, which understates the entropy of what is loosely bound. They leave out the layer's own vibrations and the entropy of its arrangements.", "°C": [200, 300, 400], "forward": {"rev-vdW-DF2_zero_point_change_to_the_top_eV": -0.16, "rev-vdW-DF2_prefactor_over_the_top_at_300_°C_per_s": "5.0e+12", "log10_rate_constant_per_s": {"rev-vdW-DF2": [-0.6, 1.8, 3.4], "r²SCAN+rVV10": [-2.1, 0.5, 2.4], "optB88-vdW": [-1.0, 1.4, 3.2], "RPBE": [-1.6, 0.9, 2.7], "range": [1.5, 1.3, 1.0], "range_without_RPBE": [1.5, 1.3, 1.0]}}, "backward": {"rev-vdW-DF2_zero_point_change_to_the_top_eV": -0.04, "rev-vdW-DF2_prefactor_over_the_top_at_300_°C_per_s": "3.3e+12", "log10_rate_constant_per_s": {"rev-vdW-DF2": [8.8, 9.4, 9.9], "r²SCAN+rVV10": [8.8, 9.5, 9.9], "optB88-vdW": [7.7, 8.5, 9.1], "RPBE": [8.6, 9.3, 9.8], "range": [1.1, 1.0, 0.8], "range_without_RPBE": [1.1, 1.0, 0.8]}}, "from_the_gas": {"about": "Of an ideal gas that is trapped at every collision, and then either leaves or takes this step, on 15 sites a nm². It assumes a free way to where the path begins, which may be a ready hole in the layer, so the real chance may be orders of magnitude lower.", "collisions_per_site_and_s_at_10_Pa": [14000.0, 13000.0, 12000.0], "log10_chance_per_collision_if_the_way_in_is_free": {"rev-vdW-DF2": [-12.2, -10.8, -9.8], "r²SCAN+rVV10": [-11.5, -10.2, -9.3], "optB88-vdW": [-11.7, -10.3, -9.4], "RPBE": [-23.8, -20.4, -17.9], "range": [12.3, 10.2, 8.6], "range_without_RPBE": [0.7, 0.6, 0.5]}}}, "in_rev-vdW-DF2": {"apart": {"CH3OH*": "O to 1 Ir", "CH3O*": "O to 3 Ir", "H*": "H to 1 Ir"}, "along_the_path": {"before": {"eV_against_the_top_on_the_structures_mesh": -1.37, "parting_O5–H6_Å": 1.0, "bonded": "O to 1 Ir"}, "top": {"eV_against_the_top_on_the_structures_mesh": 0.0, "parting_O5–H6_Å": 1.73, "bonded": "O to 1 Ir; H to 1 Ir"}, "after": {"eV_against_the_top_on_the_structures_mesh": -0.03, "parting_O5–H6_Å": 2.07, "bonded": "O to 1 Ir; H to 1 Ir"}}, "at_the_top": {"bonds_to_the_slab_Å": {"O5–Ir(s)": [2.0], "H6–Ir(s)": [1.62]}, "own_bonds_Å": {"C1–H2": 1.1, "C1–H3": 1.1, "C1–H4": 1.1, "C1–O5": 1.41}, "bader_charge_e": -0.19, "bader_charges_e": {"C1": 0.49, "H2": 0.02, "H3": 0.04, "H4": 0.04, "O5": -0.9, "H6": 0.13}, "work_function_eV": {"the_layer_alone": 6.01, "with_it": 5.66}, "wavenumbers_cm-1": "69i 126 166 169 244 382 483 768 1000 1082 1104 1388 1401 1411 1700 2908 2971 2996", "to_the_nearest_spectators_Å": ["H2–Cl(l) 2.54", "H6–Cl(l) 2.57", "H3–Cl(l) 2.62"], "structure_Å": "C1 0.00 0.00 3.06; H2 -0.82 -0.74 3.03; H3 0.97 -0.52 3.02; H4 -0.06 0.55 4.02; O5 -0.13 0.97 2.04; H6 -1.72 0.94 1.39; Ir(s) 0.04 0.82 0.06; Ir(s) -2.71 0.85 0.11; Cl(l) -2.07 -2.69 2.00; Cl(l) -4.20 0.71 2.03; Cl(l) 3.16 0.70 2.28"}}, "notes": ["In RPBE the reactant lies above the free molecule at this structure, so barriers and rates from that state mean little there."], "run_times": ["a search for a fragment's layers with the learned potential PET-MAD (112 atoms): 2,053 s on 16 vCPUs (AMD EPYC).", "anneals by molecular dynamics, and relaxations with a learned potential, and not DFT (104 atoms): 101 s on one shared H100.", "relaxations with a learned potential, and not DFT (104 atoms): 1 s on one shared H100.", "rev-vdW-DF2 relaxation of a slab in our DFT code, 5 runs (104 atoms): 65 to 218 s each on 16 vCPUs (AMD EPYC, Intel Xeon).", "rev-vdW-DF2 single point on a slab in our DFT code, with a search for lower electronic states, 3 runs (104 to 110 atoms): 75 to 1,144 s each on 16 vCPUs (AMD EPYC, Intel Xeon).", "a search for a fragment's poses with the learned potential PET-MAD (102 atoms): 256 s on 16 vCPUs (AMD EPYC).", "a search for a step's saddles with the learned potential PET-MAD, 2 runs (102 to 110 atoms): 408 to 2,232 s each on 16 vCPUs (AMD EPYC).", "a search for a fragment's poses among spectators with the learned potential PET-MAD (110 atoms): 418 s on 16 vCPUs (AMD EPYC).", "rev-vdW-DF2 search for a saddle and its ends in our DFT code, with the learned potential PET-MAD choosing the steps (110 atoms): 1,265 s on 16 vCPUs (AMD EPYC).", "r²SCAN+rVV10 single point on a slab in our DFT code, with a search for lower electronic states, 2 runs (104 to 110 atoms): 242 to 1,208 s each on 16 vCPUs (AMD EPYC, Intel Xeon).", "optB88-vdW single point on a slab in our DFT code, with a search for lower electronic states, 2 runs (104 to 110 atoms): 56 to 109 s each on 16 vCPUs (AMD EPYC, Intel Xeon).", "RPBE single point on a slab in our DFT code, with a search for lower electronic states, 2 runs (104 to 110 atoms): 60 to 66 s each on 16 vCPUs (AMD EPYC).", "rev-vdW-DF2 force constants of an adsorbate by finite differences in our DFT code (110 atoms): 877 s on 16 vCPUs (AMD EPYC)."]}